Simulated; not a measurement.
{"material": "amorphous Ge₂₂Sb₁₀Se₃₉Te₂₉", "nominal_atomic_percent": {"Ge": 22.0, "Sb": 10.0, "Se": 39.0, "Te": 29.0}, "how_its_cells_were_made": "A learned potential (a NEP) cooled 6 melts of about 100 atoms (starting temperature 1200 K) at 0.7 K/ps, under 0.3 GPa, and another, PET-MAD, annealed them. VASP, in r²SCAN+rVV10 without spin, then relaxed each glass's atoms and volume at 0 K. The melts were cooled under a load, which was chosen to bring six trial glasses near their measured densities. So fast a quench leaves more disorder than a real glass has, and the composition may really crystallise or unmix.", "cell": "Number 2 of 6. One cell's values scatter about the glass's.", "atoms_in_the_cell": {"Ge": 22, "Sb": 10, "Se": 39, "Te": 29}, "structure": {"method": "A learned potential's quench, last relaxed in r²SCAN+rVV10 by our DFT code.", "cubic_cell_side_angstrom": 14.777, "positions_angstrom": {"Ge": [[7.75, 2.38, 8.62], [9.32, 12.89, 9.4], [11.96, 9.16, 13.66], [6.6, 8.99, 12.33], [11.7, 14.07, 11.98], [8.21, 12.61, 12.62], [0.59, 3.27, 10.19], [3.46, 3.52, 13.73], [3.75, 1.43, 10.77], [14.56, 7.97, 6.13], [8.3, 2.55, 5.02], [6.38, 10.11, 3.34], [11.13, 5.46, 6.25], [8.83, 10.04, 0.44], [14.59, 7.0, 13.18], [12.13, 10.61, 2.19], [5.42, 2.71, 2.84], [6.97, 13.68, 9.57], [1.39, 0.87, 7.78], [3.26, 8.76, 4.76], [5.9, 5.03, 10.03], [7.17, 11.72, 6.74]], "Sb": [[13.79, 7.01, 9.7], [4.59, 8.54, 8.94], [14.77, 13.77, 13.56], [14.48, 14.53, 4.24], [8.13, 2.32, 12.84], [0.33, 12.82, 9.7], [10.56, 13.5, 4.26], [0.78, 9.72, 1.06], [12.86, 4.65, 3.37], [3.28, 5.82, 2.35]], "Se": [[5.97, 0.76, 8.51], [1.79, 2.34, 12.34], [1.05, 8.04, 4.09], [7.15, 8.12, 8.83], [5.66, 4.87, 1.93], [12.32, 6.96, 12.54], [9.22, 11.16, 11.07], [5.82, 11.81, 8.68], [3.16, 10.74, 6.06], [14.33, 1.16, 9.21], [3.88, 6.13, 9.69], [11.22, 14.25, 9.64], [11.6, 11.02, 4.44], [13.09, 1.04, 12.64], [7.97, 8.73, 2.19], [7.04, 11.38, 14.31], [12.37, 3.56, 5.66], [1.0, 6.33, 11.23], [0.56, 9.3, 13.29], [9.74, 14.27, 13.39], [3.2, 1.89, 2.76], [6.67, 4.34, 7.87], [10.5, 11.66, 0.78], [13.03, 12.15, 12.42], [9.21, 1.47, 3.2], [1.27, 1.43, 5.48], [2.31, 13.51, 8.12], [9.52, 11.82, 7.31], [4.21, 9.35, 2.63], [6.34, 13.87, 11.83], [14.06, 11.83, 1.52], [5.42, 3.24, 11.53], [0.02, 5.74, 0.35], [9.57, 8.38, 13.77], [9.18, 2.64, 10.47], [1.81, 13.28, 11.76], [9.38, 1.78, 6.99], [0.69, 6.46, 7.65], [5.94, 2.65, 5.17]], "Te": [[6.95, 9.34, 5.76], [3.44, 6.29, 13.77], [1.0, 10.03, 9.32], [8.18, 5.04, 13.73], [12.4, 14.58, 6.1], [12.29, 7.37, 4.82], [2.9, 4.71, 4.98], [8.88, 5.27, 4.74], [12.78, 8.22, 1.46], [5.8, 7.46, 14.45], [7.72, 6.67, 11.03], [2.64, 11.94, 0.22], [1.83, 3.58, 1.28], [2.79, 13.26, 2.65], [14.01, 10.29, 7.16], [6.98, 1.35, 1.23], [4.6, 6.74, 5.75], [6.96, 12.6, 2.82], [4.64, 1.19, 14.27], [1.4, 11.75, 4.51], [6.24, 13.62, 5.26], [4.16, 9.68, 11.45], [10.57, 3.54, 13.63], [10.38, 5.84, 8.67], [13.49, 1.75, 2.31], [10.23, 4.97, 2.33], [12.6, 4.45, 9.62], [2.85, 2.91, 8.57], [11.71, 14.47, 1.76]]}}, "density": {"method": "The volume that VASP's r²SCAN+rVV10 gave after the learned potential's quench.", "known_error": "It was about 4% under the measured density in 32 chalcogenide glasses and films.", "g_per_cm3": 4.94}, "thermal_conductivity": {"method": "Calculated by the harmonic theory of Allen and Feldman, in r²SCAN+rVV10 without spin, by our plane-wave PAW DFT code. That relaxed the cell's atoms again at its volume, to 0.003 eV/Å, and found its force constants by perturbation theory, at 300 eV and Γ. They were interpolated to 4×4×4 wavevectors, with the long-ranged forces of the Born charges. A mode's diffusivity sums its couplings to the others by the heat flux, and we gave that sum's delta function a Gaussian's standard deviation of 0.34 meV, which is four spacings of the lower half of the modes. The modes have Bose–Einstein statistics, and the structure is frozen at every temperature. Anharmonicity, the long free paths of sound waves, any electrons' heat and a film's interfaces are left out.", "known_error": "It usually reads low, and it failed its check on changes. For about 35 chalcogenide glasses and films at room temperature, it gave a median of about 0.75 of the measured value, and 0.6 to 1.15 for eight in ten. Most bulk selenides read about 0.7, as did Ge₂Sb₂Te₅, the best-measured film, while one laboratory's films and two Te-rich glasses mostly read high. It followed the changes among bulk Ge–Ga–Se glasses, but among like tellurides it did worse than assuming none. Other temperatures are unchecked, and many such glasses soften or crystallise below 600 K.", "at_300_k_w_per_m_k": 0.137, "along_x_y_and_z_at_300_k_w_per_m_k": [0.115, 0.129, 0.168], "by_temperature_w_per_m_k": {"100 K": 0.127, "150 K": 0.133, "200 K": 0.135, "250 K": 0.137, "300 K": 0.137, "400 K": 0.138, "500 K": 0.138, "600 K": 0.139}}, "dielectric_response": {"method": "Perturbation theory in r²SCAN+rVV10 by our DFT code, on one shifted k-point, with the ions' part from the harmonic modes at Γ. One soft mode can dominate that part in a cell.", "known_error": "These weren't checked against measurements, and defect levels in a quenched cell's gap can inflate them. In 99 chalcogenide cells the electronic constant was a median 6% above that of a method in VASP, and the static one 9%. In this cell, the program warned that the k-points may be too few for this response.", "electronic_dielectric_constant": 10.4, "static_dielectric_constant": 20.3, "mean_born_charges_e": {"Ge": 2.39, "Sb": 2.99, "Se": -1.71, "Te": -0.54}}, "run_times": ["r²SCAN+rVV10 relaxation, perturbation theory with a field and Allen–Feldman sums in our DFT code (100 atoms): 1,170 s on 16 vCPUs (AMD EPYC)."]}